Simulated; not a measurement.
{"formula": "Ag2CuPS4", "space_group": "I-4", "property": "vacancy", "of": {"defect": "S vacancy", "charge": 0}, "method": {"name": "r²SCAN supercell, relaxed in a fixed cell", "program": "dft", "known_error": "In 25 pure metals the vacancy's energy was 0.3 eV from the measured one on average and up to 1.1 eV off, and five vacancies other than O's in compounds with a gap were 0.2 to 1.1 eV too low; no alloy or metallic compound was checked, and of magnetic compounds only two oxides, whose O vacancies were 0.3 and 0.9 eV too high."}, "notes": ["It is in a supercell of 64 atoms that repeats every 11.3 Å.", "In the compound the chemical potential of S is at most its element's, and wherever it is lower, the vacancy costs less by as much.", "Only the neutral defect was calculated, though in a crystal with a gap a charged one may cost less.", "The remaining notes are on the crystal's structure and ground state.", "r²SCAN puts Cu's and Ag's filled d levels too high, so such a compound's gap is typically 0.6 to 1.1 eV too narrow, and can close."], "values": {"formation_energy_with_its_atom_put_in_its_element_eV": 1.45, "the_same_with_no_atom_moved_eV": 2.34, "element_as": "orthorhombic S₈ (space group Fddd)", "change_of_net_moment_muB": 0.0}, "structure": {"cell": {"a": 5.645, "c": 10.004}, "sites": [["Ag", "2a", 0, 0, 0], ["Ag", "2c", 0, 0.5, 0.25], ["Cu", "2b", 0, 0, 0.5], ["P", "2d", 0, 0.5, 0.75], ["S", "8g", 0.1927, 0.27, 0.6307]], "relaxed_in": "r²SCAN", "starting_structure": "a calculated one from the Alexandria database"}, "ground_state": {"method": "r²SCAN", "program": "dft", "energy_above_hull_meV_per_atom": 7, "magnetic_order": "none"}, "notes_on_the_results": {"notes": ["Relaxing moves the nearest atoms: 1 P by 0.22 Å inwards; 1 Cu by 0.58 Å outwards. The distances that shorten by 0.4 Å or more, to under 3.6 Å, are 1 Ag–P from 3.77 to 2.51 Å, 1 Ag–Ag from 3.77 to 3.01 Å, 1 Ag–Cu from 3.77 to 3.09 Å, 1 Ag–Ag from 3.77 to 3.35 Å and 1 Ag–Cu from 3.99 to 3.22 Å. One further Ag atom moves by 1.6 Å.", "The crystal's gap in r²SCAN is 1.51 eV, and the vacancy leaves no level deep in it, and no free electrons or holes. Its filled levels lie in the valence band or near it, so any electrons that it frees lie that low, which doesn't rule out a deep donor.", "A learned potential (PET-OMat) gave DFT its first guess. It also pushed the atoms around this vacancy to look for other minima, and the lowest that it reached in that way led DFT to the form that counts. Such a search can miss a still lower one. Also relaxed: the same site from its first guess, 0.22 eV higher (its largest move is Cu's 0.69 Å and its shortest new contact is Ag–Cu at 3.03 Å)."]}, "run_times": {"this_property": ["The learned potential PET-OMat, relaxations of a supercell with a vacancy (63 atoms, 1 defect position): 73 s on 16 vCPUs (AMD EPYC).", "r²SCAN relaxation in a fixed cell, 4 runs (9 k-points): from 56 s (63 atoms, 10 steps) to 2.4 min (63 atoms, 7 steps) on 16 vCPUs, summing to 6.8 min.", "r²SCAN single point, 8 runs (63 atoms): from 31 s (9 k-points) to 2.0 min (9 k-points, spin-polarised) on 16 vCPUs (Intel Xeon), summing to 10 min.", "r²SCAN single point, 2 runs (8 atoms): 16 s (72 k-points) and 20 s (128 k-points) on 4 vCPUs (Intel Xeon).", "Together these used 4.9 vCPU-hours.", "Its runs, timed or not, include those on the perfect crystal, but not any shared ones behind its element's energy."]}}